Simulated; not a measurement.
{"fragment": "Ni", "formula": "Ni", "covered_by": "PF3*, 2 in the cell, or 1.9 a nm²", "face": "δ-Ni₂Si(100)", "about": "Part of a network of reactions for the thermal atomic layer deposition of Ni2Si on itself. The slab was cut from the crystal at rev-vdW-DF2's lattice (a = 5.016, b = 3.715, c = 7.040 Å), and is 6.9 Å thick, with its lowest 44% of atoms held and Ni outermost. In rev-vdW-DF2 it had the lowest surface energy, by only 1 to 3%, of 57 endings of 9 low-index faces that aren't polar, each in its smallest cell, at chemical potentials midway between those of the film's equilibria with its two neighbouring solids. In rev-vdW-DF2's tests of this slab with Cl, CO and an adatom, a finer k-mesh than the energies' moved an energy of adsorption by up to 0.007 eV (0.5%), a wider cell (where the site was the same) by 0.009 eV (0.7%), and more held layers by 0.07 eV (5.0%), where the percentages are of those energies' mean size. The film is taken to be this form of the crystal, though it may grow in another, or be amorphous.", "method": "Plane-wave PAW DFT in our DFT code. rev-vdW-DF2 made the structures and vibrations, from starts that learned potentials proposed, and r²SCAN+rVV10, optB88-vdW and RPBE are single points on those structures. optB88-vdW is close kin to rev-vdW-DF2, so their agreement shows little. RPBE has no dispersion, so it binds large fragments too weakly, to the slab and to each other. A star marks what is adsorbed. Energies are electronic, with no zero-point energy unless they say so. PET-MAD ran with D3 dispersion. The slab is Ni48Si24, with its lowest 32 atoms held, in a cell of 1.05 nm² by 22.5 Å, with a dipole correction. Its k-mesh is 2×2 shifted for structures and 3×3 for energies, which are extrapolated from a Gaussian smearing of 0.2 eV. Each energy had a search for lower electronic states. rev-vdW-DF2's also tested for a magnet, and the other methods have spin only where it found one. In a bond or a structure the slab's atoms are marked (s) and the layer's (l), and z is from the slab's highest atom under the layer alone. Atoms count as bonded within 1.22 times the sum of their covalent radii plus 0.1 Å, and hollows of different stacking aren't told apart. Wavenumbers are with the slab held still, so by the reduced mass the stretch of a bond to one of its atoms is too low, by up to about half where that atom is much the lighter. The layer is held still too, so the stretch of a heavy atom's bond to one of its light atoms can be several times too low. The layer's copies are spectators, and whatever the equation names is added to them. Every structure has that same count, which stay whole on the slab but are arranged anew, and its energy is taken against the layer alone, as its own search arranged it, which needn't be the lowest way. What is added can squeeze the spectators into the rest of a small cell, which can cost more than on a wide face at this coverage. Only a metal atom that is added, bare or in a complex, may bond to spectators, and not if one of its ligands is their like. Any other bond to one counts as another species, and so as another step. Whether such a layer would form, or last at a process's temperature, isn't tested here.", "the_layer_alone_in_rev-vdW-DF2": {"copies_by_their_bonds": {"P to 1 Ni": 2}}, "known_errors": ["Against 9 binding energies of H, O and small molecules on Ru, Rh and Ir, derived from measurements, the mean absolute error was 0.33 eV (29% of the mean size) in rev-vdW-DF2, 0.49 (43%) in r²SCAN+rVV10, 0.33 (29%) in optB88-vdW and 0.29 (25%) in RPBE. In rev-vdW-DF2, all of them were too strong. RPBE's error is mostly that of NH₃ and two alkanes, which it binds too weakly or not at all. In rev-vdW-DF2, 7 differences between them of over 0.2 eV (0.61 on average) were 25% off, and 100% had the right sign. So rev-vdW-DF2 missed our pass mark (0.2 eV and 25%, with differences under 50% off and 85% right in sign). Trends between faces are barely tested. No measured case had a halogen, a precursor or a large ligand, or was on Mo or a compound.", "That check is of clean faces. Among spectators only two values were checked, water's binding among O on Ru and CO's barrier to burning among O on Rh (with 0.44 of a layer, against the measured 0.5), and the mean absolute error was 0.18 eV (20% of the mean size) in rev-vdW-DF2, 0.33 (37%) in r²SCAN+rVV10, 0.18 (21%) in optB88-vdW and 0.27 (30%) in RPBE. These are too few for a pass.", "A lower arrangement may exist. A fragment that is no step's reactant has seldom had such a start.", "Of 161 random states and tops on covered faces, a search twice as long from another seed found one lower by over 0.1 eV for 29 (18%), by 1.12 eV at most, and only a higher one for 25. It found one for 1 of the 2 that had none.", "In 14 random cases with no spin in the narrower cells, VASP's r²SCAN+rVV10 gave the saddles' heights over their two ends within 0.008 eV of this program's on average (1.0% of their mean size), and 0.04 eV at worst."], "search": "The learned potential PET-MAD relaxed 60 starts, and then 32 changes to the lowest. Some were set aside, as a spectator broke up (1 start). Another learned potential relaxed the lowest again. DFT relaxed 5 of the proposed structures.", "reaction": "Ni(solid) → Ni*", "its_energy_eV": {"covered": {"rev-vdW-DF2": 0.08, "r²SCAN+rVV10": 0.21, "optB88-vdW": 0.04, "RPBE": -0.02, "range": "0.23 eV, of values near zero (0.17 eV without RPBE)", "signs": "too near zero to tell"}, "clean": {"rev-vdW-DF2": 0.06, "r²SCAN+rVV10": 0.2, "optB88-vdW": 0.02, "RPBE": -0.08}}, "rise_from_the_clean_face_eV": {"rev-vdW-DF2": 0.02, "r²SCAN+rVV10": 0.01, "optB88-vdW": 0.02, "RPBE": 0.06, "range": "0.05 eV, of values near zero (0.01 eV without RPBE)", "signs": "too near zero to tell"}, "in_rev-vdW-DF2": {"bonded": "Ni to 4 Ni and 3 Si", "bonded_on_the_clean_face": "Ni to 4 Ni and 3 Si", "bonds_to_the_slab_Å": {"Ni1–Si(s)": [2.31, 2.31, 2.55], "Ni1–Ni(s)": [2.35, 2.5, 2.5, 2.7]}, "bader_charge_e": -0.07, "work_function_eV": {"the_layer_alone": 5.33, "with_it": 5.29}, "wavenumbers_cm-1": "134 190 207", "to_the_nearest_spectators_Å": ["Ni1–P(l) 4.32", "Ni1–P(l) 4.33"], "structure_Å": "Ni1 0.00 0.00 0.26; Ni(s) -0.16 -0.17 -2.08; Ni(s) 1.50 1.58 -1.34; Si(s) -1.71 -1.81 -0.27; Si(s) 2.06 -0.58 -0.62; Si(s) -0.69 2.02 -0.62; Ni(s) 0.45 -2.23 -0.78; Ni(s) -2.25 0.33 -0.77; P(l) 0.75 3.84 2.09; P(l) 3.82 0.93 2.08"}, "run_times": ["a search for a fragment's layers with the learned potential PET-MAD (120 atoms): 4,139 s on 16 vCPUs (AMD EPYC).", "anneals by molecular dynamics, and relaxations with a learned potential, and not DFT (80 atoms): 121 s on one shared H100.", "relaxations with a learned potential, and not DFT, 2 runs (80 to 81 atoms): 1 to 2 s each on one shared H100.", "rev-vdW-DF2 relaxation of a slab in our DFT code, 10 runs (80 to 81 atoms): 79 to 360 s each on 16 vCPUs (AMD EPYC, Intel Xeon).", "rev-vdW-DF2 single point on a slab in our DFT code, with a search for lower electronic states, 3 runs (80 to 81 atoms): 21 to 369 s each on 16 vCPUs (AMD EPYC).", "a search for a fragment's poses with the learned potential PET-MAD (73 atoms): 58 s on 16 vCPUs (AMD EPYC).", "a search for a fragment's poses among spectators with the learned potential PET-MAD (81 atoms): 236 s on 16 vCPUs (Intel Xeon).", "r²SCAN+rVV10 single point on a slab in our DFT code, with a search for lower electronic states, 2 runs (80 to 81 atoms): 142 to 223 s each on 16 vCPUs (AMD EPYC).", "optB88-vdW single point on a slab in our DFT code, with a search for lower electronic states, 2 runs (80 to 81 atoms): 51 to 81 s each on 16 vCPUs (AMD EPYC).", "RPBE single point on a slab in our DFT code, with a search for lower electronic states, 2 runs (80 to 81 atoms): 52 to 63 s each on 16 vCPUs (AMD EPYC, Intel Xeon).", "rev-vdW-DF2 force constants of an adsorbate by finite differences in our DFT code (81 atoms): 88 s on 16 vCPUs (AMD EPYC)."]}